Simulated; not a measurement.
{"material": "AlN with Mg on 8.33% of the cation sites and Sn on 8.33% of the cation sites, stress-free", "wanted": "its permittivity, stiffness and piezoelectric constants", "series": ["AlN with 4 Mg on cation sites and 4 X on cation sites, in a cell of 48 formula units, stress-free: the element X changes", "AlN with 4 X on cation sites and 4 Sn on cation sites, in a cell of 48 formula units, stress-free: the element X changes", "AlN with n Mg on cation sites and n Sn on cation sites, in a cell of 48 formula units, stress-free: the number n changes"], "method": "Plane-wave PAW DFT in our DFT code, at 0 K, in a neutral periodic cell of 48 formula units, Al40Mg4Sn4N48, with a smooth cutoff centred at 570 eV (510 in HSE06). Structures were searched with the learned potential PET-MAD, and relaxed on the forces of r²SCAN+rVV10. The cations are in one fixed quasi-random arrangement. The cell's a and c are relaxed, and it keeps its hexagonal shape. Values in r²SCAN, PBEsol, LDA and HSE06 are each relaxed again in that functional, on its own lattice. Gaps are between the last filled and the first empty level on four k-points that include Γ, after a search for lower electronic states. Optical permittivities and Born charges are by perturbation theory, on k-points that our DFT code refines. The ions' harmonic response, the stiffness and the Berry phases are by finite differences on the k-point (¼, ¼, ¼), and in HSE06 on those four points.", "definitions": "Permittivities are relative and at fixed strain, stiffnesses are at fixed field, and piezoelectric constants are the proper ones. All are those of one domain, with no part from moving walls, hopping defects or a change of phase. Axis 3 is c, from a cation to the anion that it bonds along c, and the tensors are averaged about it. d33f = e33/C33 and e31f = e31 − e33·C13/C33 are a clamped film's, kt² = e33²/(e33² + ε₀·ε33·C33), and the sound speed is the longitudinal one at open circuit. The effective polar frequency is that at which one vibration with all the Born charges' strength would give the ions' part of the permittivity. The shifts are means along axis 3, for a field or a strain along it, and linearity is tested only there. Coordinations are Hoppe's effective ones.", "known_errors": ["Mean errors of r²SCAN+rVV10 against measurements at room temperature, with marks that were set beforehand: undoped wurtzites' stiffness, 5% on 15 values (mark 10%); undoped wurtzites' piezoelectric constants, 17% on 6 values (mark 20%); undoped wurtzites' static permittivity, 8% on 5 values (mark 15%); AlScN's stiffness, 5% on 14 values (mark 10%) and 8% on 6 changes with doping (mark 50%); AlScN's piezoelectric constants e, 10% on 11 values (mark 20%) and 22% on 2 changes with doping (mark 50%); AlScN's piezoelectric constants d, 13% on 7 values (mark 30%); d33 in wurtzite alloys other than AlScN, 57% on 4 values (mark 30%), which misses; their gain in d33, 37% on 6 changes with doping (mark 50%); AlN alloys' coupling, 36% on 7 values (mark 30%) and 65% on 2 changes with doping (mark 50%), which misses; AlN alloys' sound speed, 6% on 5 values (mark 7%) and 20% on 3 changes with doping (mark 50%); AlN alloys' static permittivity, 19% on 8 values (mark 20%); wurtzites' optical permittivity, 12% on 11 values (mark 10%) and 37% on 5 changes with doping (mark 50%), which misses.", "For AlN and its alloys alone, the sizes were off by these amounts: static permittivity −35 to +15% (9 values); constants e −13 to +24% (14 values); constants d −22 to +28% (9 values); coupling −4 to +94% (7 values); stiffness −16 to +14% (19 values); optical permittivity −6 to −3% (3 values).", "Most alloys' measured values are films' or resonators', and laboratories differ by up to about half, so that error may not all be the method's. Strained films, GaN's piezoelectric constants and hosts other than AlN, GaN and ZnO weren't checked against measurements.", "Against denser k-meshes, in three alloys, the semilocal permittivities, stiffnesses and e33 moved by 0.2% at most, and the shears' e by under 2%.", "In 8 polar cells VASP, along our DFT code's patterns of shifts, differed on average by 12.6% in the ions' part of ε33, 1.2% in e33 and 0.3% in C33.", "In 12 nitride alloys, the standard deviation between two or three quasi-random arrangements was 0 to 8% in e33, 1 to 12% in d33f and 0 to 5% in ε33."], "phases": {"wurtzite": {"static_permittivity_33": {"r²SCAN+rVV10": 9.93, "r²SCAN": 9.95, "PBEsol": 10.67, "LDA": 10.36, "HSE06": 9.84}, "static_permittivity_11": {"r²SCAN+rVV10": 8.21, "r²SCAN": 8.23, "PBEsol": 8.77, "LDA": 8.55, "HSE06": 8.13}, "optical_permittivity_33": {"r²SCAN+rVV10": 4.68, "r²SCAN": 4.66, "PBEsol": 5.14, "LDA": 5.02, "HSE06": 4.54}, "optical_permittivity_11": {"r²SCAN+rVV10": 4.44, "r²SCAN": 4.43, "PBEsol": 4.84, "LDA": 4.73, "HSE06": 4.33}, "e33_C_per_m2": {"r²SCAN+rVV10": 1.64, "r²SCAN": 1.59, "PBEsol": 1.69, "LDA": 1.76, "HSE06": 1.64}, "e31_C_per_m2": {"r²SCAN+rVV10": -0.64, "r²SCAN": -0.62, "PBEsol": -0.67, "LDA": -0.7, "HSE06": -0.64}, "e15_C_per_m2": {"r²SCAN+rVV10": -0.36, "r²SCAN": -0.34, "PBEsol": -0.38, "LDA": -0.4, "HSE06": -0.36}, "d33_pm_per_V": {"r²SCAN+rVV10": 6.6, "r²SCAN": 6.3, "PBEsol": 7.5, "LDA": 7.5, "HSE06": 6.6}, "d31_pm_per_V": {"r²SCAN+rVV10": -2.7, "r²SCAN": -2.6, "PBEsol": -3.1, "LDA": -3.1, "HSE06": -2.7}, "d15_pm_per_V": {"r²SCAN+rVV10": -3.3, "r²SCAN": -3.1, "PBEsol": -3.9, "LDA": -3.9, "HSE06": -3.3}, "d33f_pm_per_V": {"r²SCAN+rVV10": 4.87, "r²SCAN": 4.72, "PBEsol": 5.43, "LDA": 5.4, "HSE06": 4.89}, "e31f_C_per_m2": {"r²SCAN+rVV10": -1.16, "r²SCAN": -1.11, "PBEsol": -1.24, "LDA": -1.3, "HSE06": -1.16}, "thickness_coupling_kt2_percent": {"r²SCAN+rVV10": 8.3, "r²SCAN": 7.8, "PBEsol": 8.9, "LDA": 9.4, "HSE06": 8.4}, "C33_GPa": {"r²SCAN+rVV10": 337, "r²SCAN": 337, "PBEsol": 312, "LDA": 327, "HSE06": 336}, "C11_GPa": {"r²SCAN+rVV10": 368, "r²SCAN": 367, "PBEsol": 341, "LDA": 358, "HSE06": 368}, "C12_GPa": {"r²SCAN+rVV10": 133, "r²SCAN": 130, "PBEsol": 128, "LDA": 136, "HSE06": 133}, "C13_GPa": {"r²SCAN+rVV10": 106, "r²SCAN": 104, "PBEsol": 104, "LDA": 110, "HSE06": 107}, "C44_GPa": {"r²SCAN+rVV10": 109, "r²SCAN": 109, "PBEsol": 99, "LDA": 103, "HSE06": 109}, "sound_speed_along_c_km_per_s": {"r²SCAN+rVV10": 9.98, "r²SCAN": 9.97, "PBEsol": 9.66, "LDA": 9.8, "HSE06": 9.96}, "gap_eV": {"r²SCAN+rVV10": 2.87, "r²SCAN": 2.88, "PBEsol": 2.33, "LDA": 2.48, "HSE06": 3.78}, "lattice_constants_A": {"r²SCAN+rVV10": [3.157, 5.045], "r²SCAN": [3.161, 5.053], "PBEsol": [3.166, 5.056], "LDA": [3.141, 5.016], "HSE06": [3.158, 5.041]}, "what_explains_them_in_r²SCAN+rVV10": {"c_over_a": 1.598, "mean_u": 0.3826, "least_and_most_buckling_of_a_column_A": [0.42, 0.66], "volume_per_cation_site_A3": 21.77, "density_g_per_cm3": 3.692, "by_element": {"Al": {"coordination": 4.0, "bond_A": 1.895, "bader_charge_e": 2.5, "born_charge_11_33_e": [2.54, 2.69], "shift_against_N_pm_per_MV_per_cm": 0.22, "shift_against_N_pm_per_percent_of_strain": 0.9}, "Mg": {"coordination": 4.0, "bond_A": 2.046, "bader_charge_e": 1.69, "born_charge_11_33_e": [1.82, 1.99], "shift_against_N_pm_per_MV_per_cm": 0.24, "shift_against_N_pm_per_percent_of_strain": 1.23}, "Sn": {"coordination": 4.0, "bond_A": 2.043, "bader_charge_e": 2.04, "born_charge_11_33_e": [3.18, 3.46], "shift_against_N_pm_per_MV_per_cm": 0.35, "shift_against_N_pm_per_percent_of_strain": 1.82}, "N": {"coordination": 3.9, "bond_A": 1.913, "bader_charge_e": -2.39, "born_charge_11_33_e": [-2.54, -2.7]}}, "largest_shear_stress_that_the_held_shape_leaves_GPa": 0.3, "effective_polar_frequency_11_33_per_cm": [639, 575], "ions'_part_of_the_permittivity_33": {"linear": 5.25, "between fields of ±1 MV/cm": 5.24}, "with_the_ions_clamped": {"e33_C_per_m2": -0.4, "C33_GPa": 444}, "ions'_part_of_e33_C_per_m2": {"linear": 2.04, "between strains of ±0.5%": 2.05}}}}, "changes": {"from": "AlN, stress-free", "the wurtzite phase's static permittivity along c": {"r²SCAN+rVV10": 0.78, "r²SCAN": 0.78, "PBEsol": 0.88, "LDA": 0.83, "HSE06": 0.69, "methods_agree_on_the_sign": "yes"}, "the wurtzite phase's e33, in C/m²": {"r²SCAN+rVV10": 0.13, "r²SCAN": 0.13, "PBEsol": 0.1, "LDA": 0.12, "HSE06": 0.11, "methods_agree_on_the_sign": "yes"}, "the wurtzite phase's d33 with its plane clamped, in pm/V": {"r²SCAN+rVV10": 0.95, "r²SCAN": 0.91, "PBEsol": 0.95, "LDA": 0.97, "HSE06": 0.87, "methods_agree_on_the_sign": "yes"}, "the wurtzite phase's thickness coupling kt², in %": {"r²SCAN+rVV10": 1.5, "r²SCAN": 1.4, "PBEsol": 1.3, "LDA": 1.5, "HSE06": 1.3, "methods_agree_on_the_sign": "yes"}, "the wurtzite phase's C33, in GPa": {"r²SCAN+rVV10": -47, "r²SCAN": -47, "PBEsol": -42, "LDA": -44, "HSE06": -45, "methods_agree_on_the_sign": "yes"}}, "r²SCAN+rVV10_structure_of_the_wurtzite_phase": {"cell_A": [[9.471, 0.0, 0.0], [0.0, 10.936, 0.0], [0.0, 0.0, 10.09]], "fractional_positions": {"Al": "0.9996 0.9994 0.9969; 0.1660 0.2469 0.9976; 0.0023 0.1618 0.2493; 0.1648 0.4092 0.2475; 0.9993 0.9988 0.5004; 0.1644 0.2454 0.5009; 0.9997 0.1654 0.7492; 0.1629 0.4114 0.7542; 0.0031 0.5018 0.9933; 0.1625 0.7540 0.9940; 0.0013 0.6715 0.2534; 0.1631 0.9239 0.2505; 0.9979 0.5015 0.5085; 0.1588 0.7582 0.5058; 0.0005 0.6683 0.7497; 0.1650 0.9198 0.7504; 0.3328 0.9997 0.9958; 0.5012 0.2489 0.9988; 0.3321 0.1673 0.2489; 0.4995 0.4057 0.2456; 0.5013 0.2430 0.5007; 0.3342 0.1632 0.7494; 0.3326 0.4955 0.9969; 0.4989 0.7539 0.9887; 0.5016 0.9278 0.2531; 0.5042 0.7590 0.5114; 0.4986 0.9197 0.7511; 0.8323 0.2472 0.9909; 0.6655 0.1599 0.2513; 0.6685 0.9981 0.5008; 0.8334 0.2443 0.5063; 0.6647 0.1653 0.7490; 0.8347 0.4165 0.7525; 0.6642 0.4994 0.9895; 0.8380 0.7526 0.9913; 0.8356 0.9232 0.2518; 0.6703 0.4987 0.5133; 0.8374 0.7532 0.5080; 0.6697 0.6694 0.7509; 0.8357 0.9179 0.7501", "Mg": "0.3322 0.0019 0.4990; 0.5025 0.4093 0.7552; 0.3309 0.6714 0.7567; 0.6674 0.0003 0.9955", "Sn": "0.3280 0.6697 0.2380; 0.3327 0.4954 0.5061; 0.8379 0.4115 0.2491; 0.6701 0.6735 0.2523", "N": "0.9992 0.0018 0.1876; 0.1630 0.2481 0.1878; 0.9977 0.1659 0.4387; 0.1510 0.4123 0.4354; 0.9990 0.0028 0.6884; 0.1646 0.2481 0.6901; 0.0001 0.1662 0.9384; 0.1650 0.4137 0.9432; 0.0113 0.5078 0.1858; 0.1518 0.7600 0.1852; 0.9981 0.6639 0.4411; 0.1538 0.9133 0.4339; 0.0006 0.4994 0.6947; 0.1538 0.7576 0.6893; 0.0013 0.6651 0.9386; 0.1650 0.9183 0.9414; 0.3317 0.0014 0.1910; 0.5025 0.2442 0.1905; 0.3315 0.1819 0.4333; 0.5152 0.4132 0.4361; 0.3306 0.9990 0.7013; 0.4993 0.2362 0.6840; 0.3329 0.1681 0.9420; 0.4986 0.4161 0.9568; 0.3322 0.4866 0.1942; 0.5018 0.7652 0.1810; 0.3335 0.6782 0.4462; 0.5114 0.9122 0.4371; 0.3221 0.4939 0.7025; 0.5113 0.7551 0.6933; 0.3302 0.6646 0.9661; 0.4892 0.9132 0.9366; 0.6696 0.9989 0.2003; 0.8340 0.2372 0.1840; 0.6701 0.1661 0.4402; 0.8340 0.4149 0.4527; 0.6698 0.9996 0.6910; 0.8342 0.2508 0.6927; 0.6659 0.1785 0.9342; 0.8360 0.4178 0.9449; 0.6582 0.4968 0.1832; 0.8459 0.7570 0.1850; 0.6685 0.6650 0.4544; 0.8348 0.9145 0.4415; 0.6779 0.5052 0.6953; 0.8355 0.7507 0.6931; 0.6684 0.6677 0.9437; 0.8458 0.9119 0.9350"}}, "run_times": ["one phase's search with PET-MAD, and its r²SCAN+rVV10 relaxations in our DFT code, 2 runs (96 atoms): 157 to 257 s each on 8 vCPUs (Intel Xeon).", "r²SCAN+rVV10 relaxations and responses to fields and strains, for 1 phase, in our DFT code (96 atoms): 2,598 s on 16 vCPUs (Intel Xeon).", "the phases relaxed again in r²SCAN, in our DFT code, with steps from PET-MAD (96 atoms): 73 s on 8 vCPUs (Intel Xeon).", "r²SCAN relaxations and responses to fields and strains, for 1 phase, in our DFT code (96 atoms): 495 s on 16 vCPUs (AMD EPYC).", "the phases relaxed again in PBEsol, in our DFT code, with steps from PET-MAD (96 atoms): 73 s on 8 vCPUs (Intel Xeon).", "PBEsol relaxations and responses to fields and strains, for 1 phase, in our DFT code (96 atoms): 517 s on 16 vCPUs (Intel Xeon).", "the phases relaxed again in LDA, in our DFT code, with steps from PET-MAD (96 atoms): 38 s on 8 vCPUs (Intel Xeon).", "LDA relaxations and responses to fields and strains, for 1 phase, in our DFT code (96 atoms): 415 s on 16 vCPUs (AMD EPYC).", "HSE06 relaxations and responses to fields and strains, for 1 phase, in our DFT code (96 atoms): 3,809 s on 16 vCPUs (AMD EPYC)."]}